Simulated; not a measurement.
{"step": "cyclo[C(CHCH3)CHCHCHCHCH]* + O* → cyclo[C(CHCH2)CHCHCHCHCH]* + OH*", "face": "Mo(321)", "about": "Part of a network of reactions for the thermal atomic layer deposition of Mo on itself. The slab was cut from the crystal at rev-vdW-DF2's lattice (a = 3.149 Å), and is 8.2 Å thick, with its lowest 45% of atoms held. It has narrow (110) terraces, between close-packed steps. In rev-vdW-DF2's tests of this slab with Cl, CO and an adatom, a finer k-mesh than the energies' moved an energy of adsorption by up to 0.02 eV (0.9%), a wider cell (where the site was the same) by 0.010 eV (0.5%), and more held layers by 0.007 eV (0.4%), where the percentages are of those energies' mean size.", "method": "Plane-wave PAW DFT in our DFT code. rev-vdW-DF2 made the structures and vibrations, from starts that learned potentials proposed, and r²SCAN+rVV10, optB88-vdW and RPBE are single points on those structures. optB88-vdW is close kin to rev-vdW-DF2, so their agreement shows little, and RPBE has no dispersion, so it binds large fragments too weakly. A star marks what is adsorbed. Each fragment is alone in its cell on a clean face, where a film that grows is crowded and rough. Energies are electronic, with no zero-point energy unless they say so. The slab is Mo66, with its lowest 30 atoms held, in a cell of 1.11 nm² by 25 Å, with a dipole correction. Its k-mesh is 2×2 shifted for structures and 3×3 for energies, which are extrapolated from a Gaussian smearing of 0.2 eV. Each energy had a search for lower electronic states. rev-vdW-DF2's also tested for a magnet, and the other methods have spin only where it found one. Wavenumbers are with the slab held still, so by the reduced mass the stretch of a bond to one of its atoms is too low, by up to about half where that atom is much the lighter. Reactants and products are each at their lowest found, and apart, from runs that aren't among those timed here. Atoms count as bonded within 1.22 times the sum of their covalent radii plus 0.1 Å, and hollows of different stacking aren't told apart.", "search": "The learned potential PET-MAD began 18 scans and 40 guesses with the bonds half made, and refined the lowest, which it also tried at 24 other places. Another learned potential climbed from 32 copies of the lowest tops. DFT tried 4 of the lowest paths, and a lower one may exist. Moves between sites and conformers are taken to be faster than the step. One calculator jumped between all these structures, which is the likely cause of any warning on its trajectory's energy.", "known_errors": ["Against 15 barriers of small molecules on Ru, Rh, Ir and NiAl, derived from measurements (three are those of functionals that match molecular beams, one of them RPBE), the mean absolute error was 0.41 eV (46% of the mean size) in rev-vdW-DF2, 0.50 (55%) in r²SCAN+rVV10, 0.35 (39%) in optB88-vdW and 0.16 (18%) in RPBE. On average rev-vdW-DF2 put the 7 from the gas 0.56 eV (77%) too low, the 5 splittings on the surface 0.29 eV (31%) too low and the 3 recombinations 0.28 eV (22%) too high. In rev-vdW-DF2, 29 differences between them of over 0.2 eV (0.87 on average) were 58% off, and 86% had the right sign. So rev-vdW-DF2 missed our pass mark (0.2 eV and 25%, with differences under 50% off and 85% right in sign). RPBE met it. Trends between faces are barely tested. No measured case had a halogen, a precursor or a large ligand, or was on Mo or a silicide.", "A random 162 steps were searched again on PET-MAD alone, about three times as hard and from another seed. In rev-vdW-DF2 its top was over 0.1 eV lower (about 14% of a typical barrier) in 24, and that much higher in 11. Only 10 of the lower ones were converged saddles that lead to the products, and those were at most 0.5 eV lower.", "As a test of the program alone, VASP made r²SCAN+rVV10 single points on the same structures for 1099 steps of smaller fragments without spin. Its barriers differed from our DFT code's by a mean 0.004 eV (0.6% of their mean size), and by at most 0.03."], "outcome": "The top is a saddle that was converged on DFT's forces, with a negative curvature along its mode. DFT relaxations from its two sides gave the structures before and after it. Those could stop at 0.05 eV/Å, so either may be a shelf and no true minimum.", "top_above_the_reactants_eV": {"rev-vdW-DF2": 1.26, "r²SCAN+rVV10": 1.31, "optB88-vdW": 1.3, "RPBE": 1.27, "range": "0.05 eV, 4% of their mean size (0.05 eV without RPBE)"}, "reaction_energy_eV": {"rev-vdW-DF2": 0.29, "r²SCAN+rVV10": 0.25, "optB88-vdW": 0.35, "RPBE": 0.35, "range": "0.10 eV, 32% of their mean size (0.10 eV without RPBE)", "signs": "agree"}, "rates": {"about": "By transition-state theory, at kT/h over the highest in free energy of the top and the two sides, with no tunnelling, diffusion or count of equivalent paths. Where two fragments meet, a constant is per site, and is to be multiplied by both coverages. The adsorbate's atoms vibrate harmonically on a rigid slab, with imaginary modes and those under 50 cm⁻¹ raised to that, which understates the entropy of what is loosely bound.", "°C": [200, 300, 400], "forward": {"rev-vdW-DF2_zero_point_change_to_the_top_eV": -0.11, "rev-vdW-DF2_prefactor_over_the_top_at_300_°C_per_s": "2.0e+12", "log10_rate_constant_per_s": {"rev-vdW-DF2": [0.0, 2.1, 3.7], "r²SCAN+rVV10": [-0.5, 1.7, 3.3], "optB88-vdW": [-0.5, 1.8, 3.4], "RPBE": [-0.1, 2.0, 3.6], "range": [0.5, 0.4, 0.4], "range_without_RPBE": [0.5, 0.4, 0.4]}}, "backward": {"rev-vdW-DF2_zero_point_change_to_the_top_eV": -0.06, "rev-vdW-DF2_prefactor_over_the_top_at_300_°C_per_s": "6.3e+12", "log10_rate_constant_per_s": {"rev-vdW-DF2": [3.1, 4.8, 5.9], "r²SCAN+rVV10": [2.1, 4.0, 5.3], "optB88-vdW": [3.3, 5.0, 6.1], "RPBE": [3.6, 5.2, 6.3], "range": [1.5, 1.2, 1.0], "range_without_RPBE": [1.2, 1.0, 0.8]}}}, "in_rev-vdW-DF2": {"apart": {"cyclo[C(CHCH3)CHCHCHCHCH]*": "C to 2 Mo (×3); C to 1 Mo (×4)", "O*": "O to 3 Mo", "cyclo[C(CHCH2)CHCHCHCHCH]*": "C to 2 Mo (×4); C to 1 Mo (×4)", "OH*": "O to 2 Mo"}, "along_the_path": {"before": {"eV_against_the_top_on_the_structures_mesh": -1.06, "parting_C1–H2_Å": 1.11, "forming_H2–O18_Å": 3.07, "bonded": "C to 2 Mo (×4); C to 1 Mo (×3); O to 2 Mo"}, "top": {"eV_against_the_top_on_the_structures_mesh": 0.0, "parting_C1–H2_Å": 1.43, "forming_H2–O18_Å": 1.21, "bonded": "C to 1 Mo (×4); H to 1 Mo; C to 2 Mo (×4); O to 2 Mo"}, "after": {"eV_against_the_top_on_the_structures_mesh": -0.66, "parting_C1–H2_Å": 2.59, "forming_H2–O18_Å": 0.98, "bonded": "C to 1 Mo (×4); C to 2 Mo (×4); O to 2 Mo"}}, "at_the_top": {"bonds_to_the_slab_Å": {"C1–Mo(s)": [2.38], "H2–Mo(s)": [2.02], "C5–Mo(s)": [2.41, 2.56], "C7–Mo(s)": [2.19], "C8–Mo(s)": [2.6, 2.61], "C10–Mo(s)": [2.26], "C12–Mo(s)": [2.62, 2.68], "C14–Mo(s)": [2.2], "C16–Mo(s)": [2.48, 2.52], "O18–Mo(s)": [1.93, 2.2]}, "own_bonds_Å": {"C1–C5": 1.48, "C5–C7": 1.44, "C7–C8": 1.46, "C8–C10": 1.45, "C10–C12": 1.43, "C12–C14": 1.44, "C7–C16": 1.45, "C14–C16": 1.46, "H2–O18": 1.21}, "bader_charge_e": -1.96, "bader_charges_e": {"C1": -0.31, "C5": -0.21, "C7": -0.13, "C8": -0.22, "C10": -0.17, "C12": -0.14, "C14": -0.2, "C16": -0.21, "O18": -1.1}, "work_function_eV": {"clean": 4.45, "with_it": 3.96}, "d_band_centre_of_the_bonded_atoms_when_clean_eV": -0.17, "largest_move_of_a_slab_atom_Å": 0.21, "wavenumbers_cm-1": "1365i 95 122 138 182 229 244 259 266 279 339 415 468 480 529 538 554 630 630 652 680 696 730 804 811 850 867 903 948 959 964 989 1069 1087 1104 1145 1196 1224 1308 1315 1361 1367 1390 1404 1425 1583 2901 2905 3013 3019 3038 3052 3066 3079", "structure_Å": "C1 0.00 0.00 2.36; H2 1.34 -0.33 1.98; H3 0.50 -0.13 3.34; H4 -0.78 -0.76 2.25; C5 -0.44 1.40 2.19; H6 0.20 2.14 2.68; C7 -1.81 1.82 2.06; C8 -2.84 0.95 1.51; H9 -2.68 -0.14 1.57; C10 -4.23 1.37 1.55; H11 -5.03 0.63 1.63; C12 -4.53 2.75 1.78; H13 -5.58 3.02 1.94; C14 -3.51 3.68 2.18; H15 -3.79 4.55 2.79; C16 -2.12 3.24 2.17; H17 -1.39 3.87 2.68; O18 2.45 -0.26 1.51; Mo(s) 0.86 0.48 0.19; Mo(s) -1.05 2.41 0.09; Mo(s) -4.01 1.88 -0.64; Mo(s) -2.02 -0.02 -0.76; Mo(s) -3.10 4.28 0.10; Mo(s) 3.01 -1.42 0.06"}}, "run_times": ["a search for a fragment's poses with the learned potential PET-MAD (83 atoms): 437 s on 16 vCPUs (AMD EPYC).", "a search for a step's saddles with the learned potential PET-MAD (84 atoms): 1,832 s on 16 vCPUs (AMD EPYC).", "rev-vdW-DF2 search for a saddle and its ends in our DFT code, with the learned potential PET-MAD choosing the steps, 2 runs (84 atoms): 1,552 to 1,824 s each on 16 vCPUs (Intel Xeon).", "rev-vdW-DF2 relaxation of a slab in our DFT code (66 atoms): 29 s on 16 vCPUs (AMD EPYC).", "rev-vdW-DF2 single point on a slab in our DFT code, with a search for lower electronic states, 3 runs (66 to 84 atoms): 16 to 313 s each on 16 vCPUs (AMD EPYC).", "r²SCAN+rVV10 single point on a slab in our DFT code, with a search for lower electronic states, 2 runs (66 to 84 atoms): 117 to 201 s each on 16 vCPUs (AMD EPYC).", "optB88-vdW single point on a slab in our DFT code, with a search for lower electronic states, 2 runs (66 to 84 atoms): 36 to 95 s each on 16 vCPUs (AMD EPYC, Intel Xeon).", "RPBE single point on a slab in our DFT code, with a search for lower electronic states, 2 runs (66 to 84 atoms): 34 to 86 s each on 16 vCPUs (AMD EPYC, Intel Xeon).", "searches for saddles and their ends with a learned potential, and not DFT (84 atoms): 18 s on one shared H100.", "rev-vdW-DF2 force constants of an adsorbate by finite differences in our DFT code, 3 runs (84 atoms): 502 to 1,199 s each on 16 vCPUs (AMD EPYC, Intel Xeon)."]}